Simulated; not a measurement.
{"series": "Permittivity and gap: anatase TiO₂ with 2 M for Ti and 2 interstitial H in 8 formula units, in the lowest arrangement found, stress-free", "what_changes": "M", "about": "These values are gathered from the members' own records, and the series may have further members that aren't given here. A pair of members is compared in the methods that have both. The methods disagree on it if two put it in opposite orders, each by more than any stated margin, and it's otherwise too close to tell if one is within that margin. Signs are counted likewise. A percentage is null where the mean size is within the margin. Agreement between methods doesn't show that they're right.", "quantities": [{"quantity": "1000 over the mean static permittivity", "methods_and_checks": ["DFT in VASP at 0 K, in small ordered cells, from structures that the learned potential PET-MAD proposed. Each functional has its own relaxations. A ferroelectric cell's permittivity is that of one frozen domain. So a dopant or strain that makes it more polar can lower it here, and yet raise it at room temperature, by bringing the Curie point nearer. No such permittivity has a check against measurements. Of the checks against measurements that bear on such cells, r²SCAN+rVV10 passed 1 and missed 3, as the members' records say. It missed the check of changes with doping and alloying. A doped cell is one arrangement in one shape of cell, either of which can decide the sign of a change."], "members": [{"member": "Al", "note": "As the cell repeats, its added Al atoms form endless sheets of sites under 4 Å apart. By formal charges, its ions' shifts give a polarisation in µC/cm² of 0.3 in r²SCAN+rVV10, 0.7 in PBEsol and 1.4 in the LDA.", "r²SCAN+rVV10": 34.0, "PBEsol": 33.1, "LDA": 37.4}, {"member": "Ga", "note": "As the cell repeats, its added Ga atoms form endless sheets of sites under 4 Å apart. By formal charges, its ions' shifts give a polarisation in µC/cm² of 1.4 in r²SCAN+rVV10, 2.4 in PBEsol and 3.2 in the LDA.", "r²SCAN+rVV10": 27.9, "PBEsol": 27.3, "LDA": 32.2}, {"member": "In", "note": "By formal charges, its ions' shifts give a polarisation in µC/cm² of 2.9 in r²SCAN+rVV10, 2.8 in PBEsol and 3.3 in the LDA. Its own record lists a doubt.", "r²SCAN+rVV10": 26.0, "PBEsol": 24.1, "LDA": 30.9}, {"member": "La", "note": "Its own record lists a doubt.", "r²SCAN+rVV10": 43.6, "PBEsol": 42.4, "LDA": 44.9}, {"member": "Sc", "r²SCAN+rVV10": 27.3, "PBEsol": 25.2, "LDA": 31.7}, {"member": "Y", "note": "By formal charges, its ions' shifts give a polarisation in µC/cm² of 11.5 in r²SCAN+rVV10, 12.9 in PBEsol and 13.7 in the LDA. Its own record lists a doubt.", "r²SCAN+rVV10": 27.1, "PBEsol": 23.0, "LDA": 27.7}], "agreement": {"margin": 0.5, "all methods": {"on_each_member's_sign": {"agree": 6, "disagree": 0}, "on_each_pair's_order": {"agree": 12, "disagree": 1, "too_close_to_tell": 2}}, "PBEsol against r²SCAN+rVV10": {"on_each_member's_sign": {"agree": 6, "disagree": 0}, "on_each_pair's_order": {"agree": 13, "disagree": 1, "too_close_to_tell": 1}, "mean_difference": -1.8, "mean_absolute_difference_as_percent_of_the_mean_size": 5.8, "mean_absolute_difference_in_changes_between_members_as_percent_of_their_mean_size": 19.9}, "LDA against r²SCAN+rVV10": {"on_each_member's_sign": {"agree": 6, "disagree": 0}, "on_each_pair's_order": {"agree": 12, "disagree": 1, "too_close_to_tell": 2}, "mean_difference": 3.15, "mean_absolute_difference_as_percent_of_the_mean_size": 10.2, "mean_absolute_difference_in_changes_between_members_as_percent_of_their_mean_size": 29.0}}}, {"quantity": "the permittivity between fields of ±1 MV/cm along the most polarisable axis", "methods_and_checks": ["DFT in VASP at 0 K, in small ordered cells, from structures that the learned potential PET-MAD proposed. Each functional has its own relaxations. Of the checks against measurements that bear on such cells, r²SCAN+rVV10 passed none and missed 1, as the members' records say. A doped cell is one arrangement in one shape of cell, either of which can decide the sign of a change."], "members": [{"member": "Al", "note": "As the cell repeats, its added Al atoms form endless sheets of sites under 4 Å apart.", "r²SCAN+rVV10": 36.1, "PBEsol": 36.8, "LDA": 32.1}, {"member": "Ga", "note": "As the cell repeats, its added Ga atoms form endless sheets of sites under 4 Å apart.", "r²SCAN+rVV10": 44.2, "PBEsol": 44.8, "LDA": 37.6}, {"member": "In", "note": "Its own record lists a doubt.", "r²SCAN+rVV10": 63.7, "PBEsol": 66.7, "LDA": 48.5}, {"member": "La", "note": "Its own record lists a doubt.", "r²SCAN+rVV10": 25.9, "PBEsol": 26.8, "LDA": 25.4}, {"member": "Sc", "r²SCAN+rVV10": 45.7, "PBEsol": 50.3, "LDA": 39.3}, {"member": "Y", "note": "Its own record lists a doubt.", "r²SCAN+rVV10": 56.1, "PBEsol": 53.5, "LDA": 42.0}], "agreement": {"margin": 1.5, "all methods": {"on_each_member's_sign": {"agree": 6, "disagree": 0}, "on_each_pair's_order": {"agree": 14, "disagree": 0, "too_close_to_tell": 1}}, "PBEsol against r²SCAN+rVV10": {"on_each_member's_sign": {"agree": 6, "disagree": 0}, "on_each_pair's_order": {"agree": 14, "disagree": 0, "too_close_to_tell": 1}, "mean_difference": 1.2, "mean_absolute_difference_as_percent_of_the_mean_size": 4.6, "mean_absolute_difference_in_changes_between_members_as_percent_of_their_mean_size": 17.3}, "LDA against r²SCAN+rVV10": {"on_each_member's_sign": {"agree": 6, "disagree": 0}, "on_each_pair's_order": {"agree": 14, "disagree": 0, "too_close_to_tell": 1}, "mean_difference": -7.8, "mean_absolute_difference_as_percent_of_the_mean_size": 17.2, "mean_absolute_difference_in_changes_between_members_as_percent_of_their_mean_size": 41.5}}}, {"quantity": "the gap, in eV", "methods_and_checks": ["DFT in VASP at 0 K, in small ordered cells, from structures that the learned potential PET-MAD proposed. Each functional has its own relaxations, but for the hybrids and any G₀W₀, which are on the r²SCAN+rVV10 structures. Of the checks against measurements that bear on such cells, HSE06 passed 1 and missed none, as the members' records say. A doped cell is one arrangement in one shape of cell, either of which can decide the sign of a change."], "members": [{"member": "Al", "note": "As the cell repeats, its added Al atoms form endless sheets of sites under 4 Å apart.", "r²SCAN+rVV10": 2.6, "PBEsol": 2.22, "LDA": 2.21, "HSE06": 3.77, "dielectric-dependent hybrid": 3.82}, {"member": "Ga", "note": "As the cell repeats, its added Ga atoms form endless sheets of sites under 4 Å apart.", "r²SCAN+rVV10": 2.53, "PBEsol": 2.15, "LDA": 2.15, "HSE06": 3.69, "dielectric-dependent hybrid": 3.68}, {"member": "In", "note": "Its own record lists a doubt.", "r²SCAN+rVV10": 2.51, "PBEsol": 2.14, "LDA": 2.13, "HSE06": 3.67, "dielectric-dependent hybrid": 3.74}, {"member": "La", "note": "Its own record lists a doubt.", "r²SCAN+rVV10": 3.0, "PBEsol": 2.6, "LDA": 2.54, "HSE06": 4.17, "dielectric-dependent hybrid": 4.39}, {"member": "Sc", "r²SCAN+rVV10": 2.63, "PBEsol": 2.24, "LDA": 2.23, "HSE06": 3.8, "dielectric-dependent hybrid": 3.88}, {"member": "Y", "note": "Its own record lists a doubt.", "r²SCAN+rVV10": 2.97, "PBEsol": 2.46, "LDA": 2.34, "HSE06": 4.2, "dielectric-dependent hybrid": 4.27}], "agreement": {"margin": 0.02, "all methods": {"on_each_member's_sign": {"agree": 6, "disagree": 0}, "on_each_pair's_order": {"agree": 12, "disagree": 1, "too_close_to_tell": 2}}, "PBEsol against r²SCAN+rVV10": {"on_each_member's_sign": {"agree": 6, "disagree": 0}, "on_each_pair's_order": {"agree": 13, "disagree": 0, "too_close_to_tell": 2}, "mean_difference": -0.405, "mean_absolute_difference_as_percent_of_the_mean_size": 15.0, "mean_absolute_difference_in_changes_between_members_as_percent_of_their_mean_size": 20.3}, "LDA against r²SCAN+rVV10": {"on_each_member's_sign": {"agree": 6, "disagree": 0}, "on_each_pair's_order": {"agree": 13, "disagree": 0, "too_close_to_tell": 2}, "mean_difference": -0.44, "mean_absolute_difference_as_percent_of_the_mean_size": 16.3, "mean_absolute_difference_in_changes_between_members_as_percent_of_their_mean_size": 39.5}, "HSE06 against r²SCAN+rVV10": {"on_each_member's_sign": {"agree": 6, "disagree": 0}, "on_each_pair's_order": {"agree": 13, "disagree": 1, "too_close_to_tell": 1}, "mean_difference": 1.18, "mean_absolute_difference_as_percent_of_the_mean_size": 43.5, "mean_absolute_difference_in_changes_between_members_as_percent_of_their_mean_size": 10.0}, "dielectric-dependent hybrid against r²SCAN+rVV10": {"on_each_member's_sign": {"agree": 6, "disagree": 0}, "on_each_pair's_order": {"agree": 14, "disagree": 0, "too_close_to_tell": 1}, "mean_difference": 1.26, "mean_absolute_difference_as_percent_of_the_mean_size": 46.4, "mean_absolute_difference_in_changes_between_members_as_percent_of_their_mean_size": 38.4}}}]}